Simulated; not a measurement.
{"formula": "Mn(BF4)2", "space_group": "Pnma", "property": "altermagnetism and spin splitting", "method": {"name": "r²SCAN+U (U = 1.7 eV on Mn)", "program": "dft", "known_error": "Its classing of a given order agreed with a second analysis for all 137 antiferromagnets in our tests, so it is as sure as the calculated order and structure."}, "notes": ["These values belong to the calculated collinear order, which may well not be the real one, and another order would have others.", "The remaining notes are on the crystal's structure and ground state.", "In our tests on five chlorides and bromides, the gap in r²SCAN with a U was up to 1.5 eV too narrow. We have tested no fluoride, whose gap may be several eV too narrow.", "r²SCAN+U can choose the wrong magnetic order, or give one to a crystal that really has none."], "caution": "Some of these results are doubtful; see the notes after them.", "structure": {"cell": {"a": 8.531, "b": 5.458, "c": 10.835}, "sites": [["Mn", "4c", 0.2464, 0.25, 0.1078], ["B", "4c", 0.1495, 0.25, 0.4097], ["B", "4c", 0.5002, 0.25, 0.6563], ["F", "4c", 0.0648, 0.25, 0.9634], ["F", "4c", 0.1118, 0.25, 0.7542], ["F", "4c", 0.2616, 0.25, 0.3154], ["F", "4c", 0.4977, 0.25, 0.1407], ["F", "8d", 0.0971, 0.5409, 0.1672], ["F", "8d", 0.1682, 0.0398, 0.4824]], "relaxed_in": "r²SCAN+U (U = 1.7 eV on Mn)", "starting_structure": "a measured one from the Crystallography Open Database"}, "values": {"is_altermagnet": false, "largest_spin_moment_within_a_sphere_μB": 4.33, "best_other_order_less_best_altermagnet_meV_per_magnetic_atom": -0.2}, "ground_state": {"method": "r²SCAN+U", "program": "dft", "energy_above_hull_meV_per_atom": 0, "magnetic_order": "antiferromagnetic", "kind_of_order_is_decided_in_this_method": false}, "notes_on_the_results": {"notes": ["In the calculated order, spins are parallel out to 5.46 Å, and opposed in all of the Mn–Mn pairs at 5.53 Å and in all at 5.62 Å. The real crystal's pattern can be another.", "It isn't an altermagnet, since an inversion takes one spin's atoms to the other's, which makes the two spins' bands the same at every k-point. Of the orders that were searched, the best altermagnet lies within 0.5 meV per Mn of it, which is too close to rank. That compares the best order of each sort on the structure and k-points of the search's rougher runs, and so leaves out what each gains by relaxing.", "The remaining notes are on the crystal's structure and ground state.", "The magnetic order is undecided, since the lowest states are too close to rank with confidence.", "The gap depends on the order: in r²SCAN+U and on the same k-points, another state, with a net moment of 2.5 μB per formula unit, has a gap that is 0.05 eV narrower."]}}